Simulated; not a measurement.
{"formula": "YCuBC", "space_group": "P4/nmm", "property": "electric field gradients and quadrupole couplings", "method": {"name": "r²SCAN", "program": "dft", "known_error": "In our tests on 74 crystals, 83 quadrupole couplings of various elements lay typically 10% from the measured ones, and within 25% four times in five, though small ones can be far off."}, "notes": ["The gradients are for atoms at rest. Vzz is the tensor's principal value of largest size. A coupling is the size of eQVzz/h, for the isotope's tabulated quadrupole moment Q (Stone, IAEA, INDC(NDS)-0833, 2021)."], "caution": "Some of these results are doubtful; see the notes after them.", "values": {"sites": {"Y": {"Vzz_1e21_V_per_m2": 3.23, "asymmetry": 0.0}, "Cu": {"Vzz_1e21_V_per_m2": 0.68, "asymmetry": 0.0, "Vzz_axis": "along c", "isotope": "63Cu", "quadrupole_coupling_size_MHz": 3.64, "highest_NQR_line_MHz": 1.82}, "B": {"Vzz_1e21_V_per_m2": -2.21, "asymmetry": 0.0, "isotope": "11B", "quadrupole_coupling_size_MHz": 2.17, "highest_NQR_line_MHz": 1.08}, "C": {"Vzz_1e21_V_per_m2": -3.41, "asymmetry": 0.0}}}, "structure": {"origin_choice": 2, "cell": {"a": 3.574, "c": 7.888}, "sites": [["Y", "2c", 0.25, 0.25, 0.3387], ["Cu", "2a", 0.75, 0.25, 0], ["B", "2c", 0.25, 0.25, 0.8297], ["C", "2c", 0.25, 0.25, 0.6457]], "relaxed_in": "r²SCAN", "starting_structure": "a calculated one from the Alexandria database"}, "ground_state": {"method": "r²SCAN", "program": "dft", "energy_above_hull_meV_per_atom": 28, "magnetic_order": "none"}, "notes_on_the_results": {"notes": ["At Cu, a coarser mesh of k-points changes the gradient by 12%.", "By Löwdin's projections, Cu's d orbitals hold 9.65 electrons, and dxy + dx²−y² − (dxz + dyz)/2 − dz² is +0.01, with z along the axis of Vzz. These counts move charge from anions to cations, so they compare only between sites with like neighbours, and to about 0.03 electron. A positive imbalance makes Vzz more positive, but uneven p orbitals, which aren't counted, often outweigh it.", "At Y, B and C, a coarser mesh of k-points may change the gradient by up to a quarter, or by 0.04 × 10²¹ V/m² where it is small."]}, "run_times": {"this_property": ["r²SCAN single point with electric field gradients (8 atoms, 4,046 k-points): 12 s on 16 vCPUs (AMD EPYC).", "r²SCAN single point with electric field gradients (8 atoms, 1,800 k-points): 18 s on 4 vCPUs (AMD EPYC).", "r²SCAN single point (8 atoms, 968 k-points): 20 s on 4 vCPUs (AMD EPYC).", "Together these used 5.7 vCPU-minutes."]}}